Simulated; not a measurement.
{"film": "Mo", "face": "Mo(110)", "precursor": "MoO2F2", "co_reactants": ["CO"], "about": "A calculated cycle of thermal atomic layer deposition (ALD), in growth on one face of the film itself, so it says nothing of nucleation on another material. Its values are calculated, and use a measurement only where they say so. The precursor and the process may never have been tried, and volatility wasn't calculated. * marks an adsorbed species, (g) a gas and (s) a solid. Formulas show which atoms are joined, and no multiple bonds.", "caveat": "In rev-vdW-DF2's tests of this slab with Cl, CO and an adatom, a finer k-mesh than the energies' moved an energy of adsorption by up to 0.03 eV (1.5%), a wider cell (where the site was the same) by 0.02 eV (0.8%), and more held layers by 0.02 eV (0.9%), where the percentages are of those energies' mean size.", "series": ["Thermal ALD on Mo(110) with CO, in which the metal's precursor changes", "Thermal ALD on Mo(110) from MoO2F2, in which the co-reactant changes", "Thermal ALD from MoO2F2 and CO, in which the film or its face changes"], "conditions": "MoO2F2 at 10 Pa for 2 s, then CO at 100 Pa for 10 s, each followed by 5 s in vacuum.", "method": {"slab": "The slab was cut from the crystal at rev-vdW-DF2's lattice (a = 3.149 Å), and is 6.7 Å thick, with its lowest 50% of atoms held.", "dft": "Plane-wave PAW DFT in our DFT code. Each adsorbed fragment and each step was calculated alone on a slab about 11 to 14 Å wide. Learned potentials proposed poses and paths, and rev-vdW-DF2 gave the structures and the adsorbates' harmonic vibrations. r²SCAN+rVV10, optB88-vdW and RPBE are single points on those. optB88-vdW is close kin to rev-vdW-DF2, so their agreement shows little. RPBE has no dispersion, and can leave a molecule unbound on those structures, which acts as a false barrier to its landing, so its kinetics means little for bulky precursors.", "network": "The steps were listed by rule: the loss of each ligand, the scissions of small fragments, chosen transfers of H and of ligands, and the ways to volatile products. A step outside that list may be faster. A metal complex or silane that any of our cycles doses is taken only in the pose in which it lands, even where a step makes it on the face. Some have a form that is lower by 0.2 to about 2 eV, so such a step can be far too slow. No step here joins C* to C2*, which can matter. ", "rates": "Harmonic transition-state theory, on the adsorbates' own modes less a saddle's lowest, with those under 50 cm⁻¹ raised to that, and ideal gases with their full entropy. There's no tunnelling, and equivalent paths count once. Diffusion and a molecule's landing in its adsorbed state are assumed to have no barrier. An atom joins or leaves a solid, with no barrier, as a bare adatom. On a flat face a lone one usually lies well above the solid, so the last ligand may leave more easily at a real step or island. A metal atom can also do so with one of the face's O, as at a kink, and in a further run with one halogen. Either can give etching, which may or may not be real. Where DFT's layers of a compound film's own elements, or of Al or Zn, gather into islands, atoms also pass straight between those and the solids, which can speed etching as well as growth, though a step's values are a lone adatom's. Other atoms first have to leave theirs.", "simulation": "Our own mean-field rate equations, with 15 sites a nm² and nothing fitted to measurements, ran from the clean face for up to 100 cycles. Residues can go on building up for thousands, so even a growth that isn't marked as still changing may later fall, or stop. By-products never return, one with a metal, Si or B but no C or H leaves no faster than its vapour pressure in that functional allows (where it isn't also a reactant, and the calculated solids and 100 Pa of O2 can make it up; RPBE's is often many powers of ten above the others', and can give false etching), and the face keeps its structure. In a cycle, residues stay on top and block the face, and a solid that their chemical potentials favour is only noted. The precursor was also run by itself, on the steps that all its cycles on this face share, and once more with its metal's carbides, nitrides, oxides and phosphides free to grow and one atomic layer of the film within reach. Any carbon of its own can also become graphite, with no barrier, in a third such run, and in no other. In those three its own O, and its N except on a nitride, are crowded as its other fragments are. No other solid has a surface of its own, so the model can miss the growth of an oxide that ends a real window. The cycles ended sooner only where they repeated exactly, or were very slow to integrate. Any others are marked as still changing if their deposit varied by over 5% plus 0.005 atoms a nm² in the last 30, unless they swing. A swing's mean can depend on the time steps. Bare foreign adatoms that are under 1e-20 a site name no solid, unless the face also holds islands of them, or bare carbon chains.", "crowding": "A fragment's binding weakens as in DFT's layers of it, or of one with the same two or more atoms other than H, and steeply beyond the densest, which a small cell can make too sharp for a large ligand. Any other, and NH3, is raised by the layer's spreading pressure times its van der Waals footprint, and if it's volatile by at most its binding. Any attraction in DFT's layers is left out, unless single atoms gather into islands. A gas with a calculated vapour pressure counts as volatile above 1e-4 Pa, a sharp switch that can itself start or stop the growth. Only this cycle's own layers lend their curves, so another cycle on this face may crowd the same fragment differently. A molecule that may lie on top of the layer takes almost no room, so one that evaporates slowly can pile up past a layer. A metal complex's saddle is raised as its reactants are, and any other by the mean of its two sides. There are no hydrogen bonds between unlike species, so NH3 and H2O are hindered too much. In 5678 of our rev-vdW-DF2 calculations of a fragment or a saddle in a layer of another, made after this rule was chosen, the mean rise was 0.52 eV, and 0.80 eV by this rule, whose mean error was 0.50 eV (77% of the rises' mean size). 40% of those layers were of O, CO, Cl or F, and 75% on pure metals. A full layer can jam, since a step's products need their whole size in it, which can give a false lack of growth. Growth can be very sensitive to those sizes: making one residue 7% smaller cut one cycle's a hundredfold, and giving fragments that differ only in H their own sizes, in place of one, moved some onsets by over 200 K, in several functionals alike. The model also assumes that H crowds only H, that bare metal atoms crowd only each other, that a co-reactant's own O, N, halogen, Si, B, Al or Zn species crowd only each other (but for O beside a halide or oxide precursor), and that all the rest crowd each other. In DFT's layers those groups do crowd each other. The assumption stands in for a real layer's defects and for reactions on top of it, so the groups' amounts can add up to more than a real face holds. One further run has a single group."}, "checks_against_measurements": ["This model missed our pass mark against published processes (70% of each outcome right, and temperatures within 50 K, better than guessing their median and 75% in order). So did an earlier version, whose cases guided its changes. It ran at its own doses, on flat faces, and is fitted to no case, but wasn't built blind to any. Growth counted, self-limited or not, at any temperature that the paper tried, unless one foreign solid stayed favoured. The figures are rev-vdW-DF2's. Its new cases are too few for a pass. Of 6 processes that grew the metal, it grew it in 3, but all of those are just old cases with one more dose. In 6 that grew an oxide or a nitride, it grew no metal, but nothing else either. For 7 precursors, its temperatures of decomposition were a mean 219 K from the published ones (42% of the absolute temperature; +162 K with its sign), or 120 K (23%; +40 K) if their carbon can become graphite, against 85 K for guessing their median. Many of the published ones are only upper bounds, and one is disputed. On the old cases, which are no test of the changes, it grew the metal in 19 of the 24 that did (RPBE in 4, and rev-vdW-DF2 in 2 if every adsorbate crowds every other), and wrongly in 3 of the 11 that didn't. It was off by 78 K (16%; +58 K) in 18 lowest reported temperatures of growth, against 47 K for guessing, and by 267 K (50%; +255 K) in 8 of decomposition, or 126 K (24%; +37 K) with graphite, against 86 K. Temperatures outside 50 to 650 °C count as those ends, and without graphite 9 of the 15 precursors didn't decompose below 650 °C. Most of the processes that grew the metal burn the ligands of Ru, Rh or Ir, and none confirms the model's growth from a chloride, or of a silicide or an aluminide.", "Against the tabulated enthalpies of 26 whole reactions of 12 precursors (halides, carbonyls and RuO₄), for each molecule of precursor, the mean absolute error was 1.57 eV (47% of the mean size) in rev-vdW-DF2, 1.59 (47%) in r²SCAN+rVV10, 1.94 (57%) in optB88-vdW and 1.76 (52%) in RPBE. Every one was too far uphill in every method, so the methods' spread doesn't show this error. VASP repeated three of them in all but RPBE, and was a further 0.05 to 0.36 eV uphill (2% to 13% of the error). In rev-vdW-DF2, 93 differences between them of over 0.3 eV (5.1 on average) were 15% off, and 95% had the right sign. So rev-vdW-DF2 missed our pass mark (0.5 eV and 15%). For 3 that burn two precursors' ligands, the mean absolute error was 5.53 eV (8.9% of the mean size) in rev-vdW-DF2, 4.46 (7.1%) in r²SCAN+rVV10, 5.67 (9.1%) in optB88-vdW and 4.88 (7.8%) in RPBE. So rev-vdW-DF2 missed our pass mark (the same).", "Against 15 barriers of small molecules on Ru, Rh, Ir and NiAl, derived from measurements (three are those of functionals that match molecular beams, one of them RPBE), the mean absolute error was 0.41 eV (46% of the mean size) in rev-vdW-DF2, 0.50 (55%) in r²SCAN+rVV10, 0.35 (39%) in optB88-vdW and 0.16 (18%) in RPBE. On average rev-vdW-DF2 put the 7 from the gas 0.56 eV (77%) too low, the 5 splittings on the surface 0.29 eV (31%) too low and the 3 recombinations 0.28 eV (22%) too high. In rev-vdW-DF2, 29 differences between them of over 0.2 eV (0.87 on average) were 58% off, and 86% had the right sign. So rev-vdW-DF2 missed our pass mark (0.2 eV and 25%, with differences under 50% off and 85% right in sign). RPBE met it. Trends between faces are barely tested. No measured case had a halogen, a precursor or a large ligand, or was on Mo or a silicide.", "Against 9 binding energies of H, O and small molecules on Ru, Rh and Ir, derived from measurements, the mean absolute error was 0.33 eV (29% of the mean size) in rev-vdW-DF2, 0.49 (43%) in r²SCAN+rVV10, 0.33 (29%) in optB88-vdW and 0.29 (25%) in RPBE. In rev-vdW-DF2, all of them were too strong. RPBE's error is mostly that of NH₃ and two alkanes, which it binds too weakly or not at all. In rev-vdW-DF2, 7 differences between them of over 0.2 eV (0.61 on average) were 25% off, and 100% had the right sign. So rev-vdW-DF2 missed our pass mark (0.2 eV and 25%, with differences under 50% off and 85% right in sign). Trends between faces are barely tested. No measured case had a halogen, a precursor or a large ligand, or was on Mo or a compound."], "this_network": {"fragments": 37, "steps": {"with a saddle": 39, "with no saddle on their lowest proposed path": 2, "dropped, since a fragment of theirs falls apart by itself": 1}, "layers": 5}, "how_steps_are_given": "Each functional's list is the reaction energy and the barrier (electronic, in eV), and log10 of the rate constant per second at 200, 300 and 400 °C. All are for the bare face, and count from reactants that lie apart, so crowding changes them. A rate is the constant times each reactant's coverage, and a landing's is for one site at its dose's pressure. The bonds and the prefactor are rev-vdW-DF2's, and the prefactor goes with the electronic barrier at 300 °C. The lists of fastest steps rank only scissions, chosen transfers and desorption, and not additions or most other reverse steps, which may be faster.", "cycle": {"simulation": "rev-vdW-DF2's at 450 °C", "outcome": "self-limited growth, with solid C favoured", "its last cycle's balance for each Mo atom, to two figures, without traces but with side reactions, which an endless supply of gas can make huge": "2.9 MoO2F2(g) + 3.9 CO(g) → Mo(s) + 0.24 MoOF4(g) + 1.5 MoOF3(g) + 0.077 MoOF2(g) + 3.9 CO2(g)", "doubt": "For its gases to leave at 450 °C, the model's crowding has to weaken their binding: MoOF3's by at least 1.3 eV. On a real face they may stay, or react in another way.", "route": "One closed route along that cycle's net flows, for one unit of Mo. Others run beside it, so its net reaction needn't be the balance.", "net": {"reaction": "3 MoO2F2(g) + 4 CO(g) → Mo(s) + 2 MoOF3(g) + 4 CO2(g)", "electronic energy, and free energy at 200, 300 and 400 °C with each gas at 1 bar, in eV": {"rev-vdW-DF2": [-1.66, -0.6, -0.44, -0.28], "r²SCAN+rVV10": [-2.23, -1.18, -1.01, -0.85], "optB88-vdW": [-1.3, -0.25, -0.08, 0.08], "RPBE": [-1.15, -0.09, 0.07, 0.23]}, "agreement": "The functionals disagree on the sign at 300 °C, where they differ by up to 1.08 eV, or 270% of its mean size.", "by_other_methods": {"about": "Enthalpy at 298 K, partly from measurement. The gases and the solid's free atoms are in each method, in Gaussians, with rev-vdW-DF2's vibrations. The atoms condense by their elements' measured enthalpies of sublimation (CRC Handbook, 2000), and a compound forms from its elements in rev-vdW-DF2. It has no spin–orbit coupling, whose lowering of a heavy atom would put deposition further downhill. No rate or simulation uses it. Against the tabulated enthalpies of 12 reductions of gaseous halides and oxides by H₂, the mean absolute error was 0.46 eV (20% of the mean size) in ωB97M-V, 0.55 (23%) in ωB97M(2) and 0.35 (15%) in CCSD(T). So ωB97M-V missed our pass mark (0.5 eV and 15%). On the 26 reactions by which the slabs' methods were checked, the mean absolute error was 0.72 eV (21% of the mean size) in ωB97M-V, 0.85 (25%) in ωB97M(2) and 0.32 (9.4%) in CCSD(T). On the 3 that burn ligands, the mean absolute error was 1.68 eV (2.7% of the mean size) in ωB97M-V, 1.68 (2.7%) in ωB97M(2) and 0.32 (2.1%) in CCSD(T) (on the 1 that gave a value). No scored case had Rh or Ir.", "enthalpy_at_25_°C_eV": {"CCSD(T)": -1.51, "ωB97M-V": -2.8, "ωB97M(2)": -1.28}}}, "doses": [{"dose": "MoO2F2", "sum": "3 MoO2F2(g) → Mo(s) + 2 MoOF3(g) + 4 O*", "steps": [{"step": "MoO2F2(g) → MoO2F2*", "times": "3", "rev-vdW-DF2": [-4.05, 0.0, 3.8, 3.8, 3.7], "r²SCAN+rVV10": [-4.54, 0.0, 3.8, 3.8, 3.7], "optB88-vdW": [-4.08, 0.0, 3.8, 3.8, 3.7], "RPBE": [-2.51, 0.0, 3.8, 3.8, 3.7]}, {"step": "MoO2F2* → MoO2F* + F*", "rev-vdW-DF2": [-0.27, 0.45, 8.3, 9.2, 9.7], "r²SCAN+rVV10": [-0.36, 0.43, 8.5, 9.3, 9.9], "optB88-vdW": [-0.27, 0.42, 8.7, 9.4, 10.0], "RPBE": [-0.16, 0.48, 8.0, 8.9, 9.5], "bonds_at_the_saddle": "Mo–F 2.96 Å", "log10_prefactor": 13.1}, {"step": "MoO2F2* → MoOF2* + O*, with no saddle by assumption", "times": "2", "note": "Many starts of MoO2F2* fell apart as they relaxed on the learned potential PET-MAD, so the simulation lets it split and rejoin with no saddle, beside any path that has one. DFT didn't test that.", "reaction_energy_eV": {"rev-vdW-DF2": -0.38, "r²SCAN+rVV10": -0.44, "optB88-vdW": -0.4, "RPBE": -0.38}}, {"step": "MoO2F* → MoO2* + F*", "rev-vdW-DF2": [0.08, 0.65, 5.1, 6.3, 7.1], "r²SCAN+rVV10": [0.0, 0.64, 5.2, 6.4, 7.2], "optB88-vdW": [0.06, 0.62, 5.4, 6.5, 7.3], "RPBE": [0.3, 0.79, 3.6, 5.0, 6.1], "bonds_at_the_saddle": "Mo–F 2.57 Å", "log10_prefactor": 12.0}, {"step": "MoOF2* + F* → MoOF3*", "times": "2", "rev-vdW-DF2": [0.16, 0.6, 5.6, 6.7, 7.5], "r²SCAN+rVV10": [0.23, 0.61, 5.5, 6.6, 7.5], "optB88-vdW": [0.16, 0.58, 5.9, 6.9, 7.7], "RPBE": [0.0, 0.64, 5.2, 6.4, 7.2], "bonds_at_the_saddle": "Mo–F 2.38 Å", "log10_prefactor": 12.0}, {"step": "MoOF3* → MoOF3(g)", "times": "2", "rev-vdW-DF2": [4.23, 4.23, -25.0, -17.3, -11.9], "r²SCAN+rVV10": [4.56, 4.56, -28.5, -20.2, -14.4], "optB88-vdW": [4.27, 4.27, -25.4, -17.6, -12.2], "RPBE": [2.89, 2.89, -10.7, -5.5, -1.9], "log10_prefactor": 19.9}, {"step": "MoO2* → MoO* + O*", "rev-vdW-DF2": [0.02, 10.8, 11.1, 11.3], "r²SCAN+rVV10": [-0.01, 10.8, 11.1, 11.3], "optB88-vdW": [-0.01, 0.15, 11.0, 11.3, 11.5], "RPBE": [-0.07, 0.07, 11.8, 11.9, 12.0], "bonds_at_the_saddle": "Mo–O 3.15 Å", "log10_prefactor": 12.6}, {"step": "MoO* → Mo(s) + O*, as at a kink, with no saddle by assumption", "reaction_energy_eV": {"rev-vdW-DF2": -1.58, "r²SCAN+rVV10": -1.63, "optB88-vdW": -1.51, "RPBE": -1.52}}]}, {"dose": "CO", "sum": "4 CO(g) + 4 O* → 4 CO2(g)", "steps": [{"step": "CO(g) → CO*", "times": "4", "rev-vdW-DF2": [-1.97, 0.0, 5.2, 5.1, 5.1], "r²SCAN+rVV10": [-2.17, 0.0, 5.2, 5.1, 5.1], "optB88-vdW": [-1.91, 0.0, 5.2, 5.1, 5.1], "RPBE": [-1.45, 0.0, 5.2, 5.1, 5.1]}, {"step": "CO* + O* → CO2*", "times": "4", "rev-vdW-DF2": [1.47, 1.74, -5.9, -2.7, -0.4], "r²SCAN+rVV10": [1.56, 1.86, -7.2, -3.8, -1.3], "optB88-vdW": [1.51, 1.76, -6.1, -2.8, -0.5], "RPBE": [1.58, 1.77, -6.2, -2.9, -0.6], "bonds_at_the_saddle": "C–O 1.66 Å", "log10_prefactor": 12.6}, {"step": "CO2* → CO2(g)", "times": "4", "rev-vdW-DF2": [1.55, 1.55, 0.1, 3.0, 5.0], "r²SCAN+rVV10": [1.77, 1.77, -2.2, 1.0, 3.3], "optB88-vdW": [1.54, 1.54, 0.2, 3.1, 5.1], "RPBE": [0.58, 0.58, 10.5, 11.6, 12.3], "log10_prefactor": 16.7}]}]}, "competing_reactions": {"fastest_steps_of_each_reactant_and_ligand": {"MoO2F2*": [{"step": "MoO2F2* → MoOF2* + O*, with no saddle by assumption", "values": "as above"}, {"step": "MoO2F2* → MoOF2* + O*", "rev-vdW-DF2": [-0.38, 0.22, 10.5, 10.9, 11.2], "r²SCAN+rVV10": [-0.44, 0.19, 10.8, 11.2, 11.4], "optB88-vdW": [-0.4, 0.18, 10.9, 11.2, 11.4], "RPBE": [-0.38, 0.19, 10.8, 11.2, 11.4], "bonds_at_the_saddle": "Mo–O 2.65 Å", "log10_prefactor": 12.8}, {"step": "MoO2F2* → MoO2F* + F*", "values": "as above"}, {"step": "MoO2F2* → MoO2F2(g)", "rev-vdW-DF2": [4.05, 4.05, -24.8, -17.4, -12.2], "r²SCAN+rVV10": [4.54, 4.54, -30.0, -21.7, -15.9], "optB88-vdW": [4.08, 4.08, -25.1, -17.6, -12.4], "RPBE": [2.51, 2.51, -8.3, -3.8, -0.7], "log10_prefactor": 18.3}], "CO*": [{"step": "CO* → C* + O*", "rev-vdW-DF2": [-1.73, 0.83, 3.9, 5.4, 6.4], "r²SCAN+rVV10": [-1.88, 0.9, 3.1, 4.7, 5.8], "optB88-vdW": [-1.71, 0.82, 4.0, 5.4, 6.4], "RPBE": [-1.4, 1.03, 1.8, 3.6, 4.9], "bonds_at_the_saddle": "C–O 1.88 Å", "log10_prefactor": 12.7}, {"step": "CO* → CO(g)", "rev-vdW-DF2": [1.97, 1.97, -4.7, -1.1, 1.4], "r²SCAN+rVV10": [2.17, 2.17, -6.7, -2.8, -0.1], "optB88-vdW": [1.91, 1.91, -4.0, -0.5, 1.8], "RPBE": [1.45, 1.45, 0.9, 3.5, 5.3], "log10_prefactor": 16.2}]}, "the_precursor_alone": {"about": "One dose and purge of the precursor on the clean face at 400 °C, in rev-vdW-DF2's simulation.", "gases_given_off_less_taken_up_per_nm2": {"MoO2F2(g)": -9.6, "MoOF4(g)": 4.5, "MoOF3(g)": 0.37, "MoF5(g)": 0.014}, "left_on_each_nm2": {"O*": 14}, "doubt": "For its gases to leave at 400 °C, the model's crowding has to weaken their binding: MoOF4's by at least 1.1 eV and MoOF3's by at least 1.5 eV. On a real face they may stay, or react in another way.", "one_of_its_routes": "MoO2F2(g) → 1/2 Mo(s) + 1/2 MoOF4(g) + 3/2 O*", "steps": [{"step": "MoO2F2(g) → MoO2F2*", "values": "as above"}, {"step": "MoO2F2* → MoOF2* + O*, with no saddle by assumption", "values": "as above"}, {"step": "MoOF2* → MoF2* + O*", "times": "1/2", "rev-vdW-DF2": [-0.71, 0.24, 9.9, 10.3, 10.6], "r²SCAN+rVV10": [-0.76, 0.24, 9.9, 10.4, 10.7], "optB88-vdW": [-0.73, 0.22, 10.1, 10.5, 10.8], "RPBE": [-0.63, 0.23, 10.0, 10.4, 10.7], "bonds_at_the_saddle": "Mo–O 2.72 Å", "log10_prefactor": 12.4}, {"step": "MoF2* → MoF* + F*", "times": "1/2", "rev-vdW-DF2": [0.3, 0.93, 4.0, 5.7, 6.9], "r²SCAN+rVV10": [0.25, 0.94, 3.9, 5.6, 6.8], "optB88-vdW": [0.3, 0.93, 4.0, 5.7, 7.0], "RPBE": [0.15, 0.79, 5.5, 6.9, 8.0], "bonds_at_the_saddle": "Mo–F 2.29 Å", "log10_prefactor": 13.9}, {"step": "MoF* → Mo* + F*", "times": "1/2", "rev-vdW-DF2": [0.16, 0.58, 6.5, 7.6, 8.3], "r²SCAN+rVV10": [0.12, 0.62, 6.1, 7.2, 8.0], "optB88-vdW": [0.13, 0.55, 6.8, 7.8, 8.5], "RPBE": [0.41, 0.72, 5.0, 6.3, 7.3], "bonds_at_the_saddle": "Mo–F 2.80 Å", "log10_prefactor": 12.7}, {"step": "MoOF2* + F* → MoOF3*", "times": "1/2", "values": "as above"}, {"step": "MoOF3* + F* → MoOF4*, with no saddle by assumption", "times": "1/2", "note": "Many starts of MoOF4* fell apart as they relaxed on the learned potential PET-MAD, so the simulation lets it split and rejoin with no saddle, beside any path that has one. DFT didn't test that.", "reaction_energy_eV": {"rev-vdW-DF2": 0.59, "r²SCAN+rVV10": 0.57, "optB88-vdW": 0.61, "RPBE": 0.79}}, {"step": "MoOF4* → MoOF4(g)", "times": "1/2", "rev-vdW-DF2": [3.61, 3.61, -20.1, -13.5, -8.9], "r²SCAN+rVV10": [4.19, 4.19, -26.3, -18.6, -13.3], "optB88-vdW": [3.7, 3.7, -21.1, -14.4, -9.7], "RPBE": [2.01, 2.01, -3.1, 0.5, 3.0], "log10_prefactor": 18.2}, {"step": "Mo* → Mo(s)", "times": "1/2", "reaction_energy_eV": {"rev-vdW-DF2": -1.12, "r²SCAN+rVV10": -1.18, "optB88-vdW": -1.03, "RPBE": -0.99}}]}, "by_thermodynamics": {"about": "Each reactant's most favourable overall reaction by itself or with the film, whatever its rate, among the calculated solids and this network's gases, by rev-vdW-DF2's free energy at 300 °C.", "MoO2F2": {"reaction": "1/4 Mo(s) + MoO2F2(g) → 3/4 MoO2(s) + 1/2 MoOF4(g)", "electronic energy, and free energy at 200, 300 and 400 °C with each gas at 1 bar, in eV": {"rev-vdW-DF2": [-1.27, -0.66, -0.54, -0.43], "r²SCAN+rVV10": [-1.52, -0.92, -0.8, -0.68], "optB88-vdW": [-1.39, -0.78, -0.66, -0.55], "RPBE": [-0.26, 0.34, 0.46, 0.58]}, "agreement": "The functionals disagree on the sign at 300 °C, where they differ by up to 1.26 eV, or 205% of its mean size."}, "CO": {"reaction": "5/2 Mo(s) + CO(g) → Mo2C(s) + 1/2 MoO2(s)", "electronic energy, and free energy at 200, 300 and 400 °C with each gas at 1 bar, in eV": {"rev-vdW-DF2": [-2.99, -2.08, -1.9, -1.72], "r²SCAN+rVV10": [-3.11, -2.2, -2.02, -1.84], "optB88-vdW": [-3.01, -2.11, -1.92, -1.74], "RPBE": [-2.06, -1.16, -0.97, -0.79]}, "agreement": "The functionals agree on the sign at 300 °C, where they differ by up to 1.05 eV, or 62% of its mean size."}}, "decomposition_in_the_gas": {"method": "Single points in Gaussian bases in our DFT code, on PBE0-D3(BJ) structures, for the single steps that a search with the learned potential OrbMol-v2 found likeliest. Saddles have transition-state theory's rates, and bonds that break without one a ceiling, from rejoining at every collision. The rates are for 10 Pa of the vapour in 100 Pa of N2, and are forward ones alone, so less is lost where the products rejoin. Surfaces, chains and routes of several steps aren't counted, and can be far faster. Against 5 measured rates of silanes' and aluminium alkyls' eliminations at high pressure, the rates were off by a mean factor of 18.1 in ωB97M-V, 19.8 in PBE0-D3(BJ) and 86.0 in r²SCAN-D4. As free-energy barriers, in ωB97M-V, 8 differences between them of over 0.2 eV (0.68 on average) were 29% off, and 100% had the right sign. So ωB97M-V missed our pass mark (tenfold, with differences under 50% off and 85% right in sign). No transition metal's rate was checked, nor the slowing at low pressure. These rates aren't in the simulation.", "MoO2F2": {"fastest_at_400_°C": "MoO2F2 → MoO2F + F", "log10 of a ceiling on the calculated channels' forward rate per second at 200, 300 and 400 °C": {"ωB97M-V": [-42.4, -32.4, -25.4], "PBE0-D3(BJ)": [-42.2, -32.2, -25.2], "r²SCAN-D4": [-44.9, -34.4, -27.0], "ωB97M(2)": [-42.9, -32.7, -25.7], "CCSD(T)": [-42.1, -32.1, -25.1]}}, "CO": {"fastest_at_400_°C": "CO → C + O", "log10 of a ceiling on the calculated channels' forward rate per second at 200, 300 and 400 °C": {"ωB97M-V": [-111.6, -90.9, -76.4], "PBE0-D3(BJ)": [-109.4, -89.1, -74.9], "r²SCAN-D4": [-109.3, -89.1, -74.8], "ωB97M(2)": [-111.2, -90.6, -76.1], "CCSD(T)": [-109.4, -89.2, -74.9]}}}}, "simulated_growth": {"about": "Simulated every 25 °C. Growth is the metal's atoms a nm² in the last cycle, and counts from 0.15. It's unlimited, as in chemical vapour deposition, if it's over 30 or if a dose of the precursor by itself still deposits over a quarter as much after 200 to 1,900 s of it, on the shared steps, which lack any traps or routes that this cycle's add. That deposit may then still be changing, by tenfold or more. What one reactant deposits otherwise is named at about that share, and etching is a net loss of the metal. Such rates assume an endless supply of gas. Self-limited growth needn't be saturated, since the cycle may clear the residues that stop a reactant by itself. A window is where growth is self-limited, the metal's share of the deposit is within 9 at.% of the film's, the precursor doesn't go on depositing with its residues, and no foreign solid is named. One is named only if it's favoured at the end of every dose (in unlimited growth, of the precursor's), among the elements and the incomplete set of compounds, nearly all binary, that were calculated. The face also has to hold over one atom a nm² of each of its foreign elements, even if only in whole ligands, so a solid may be favoured within a window too. Of several, the one that gains most for each of its atoms is named, though another may be more stable. Wherever growth passed those tests as self-limited, up to five cycles were also run with the precursor's dose 100 times as long, and likewise with that of any co-reactant with Al or Zn. The precursor's part of a deposit is its metal, and that co-reactant's is all the rest. Unless that part was then under 4.5 atoms a nm², or under 7.5 times the usual growth, whole runs followed with the dose 10 and 100 times as long, and one that swings gives its mean. A rise from one length to the next is steep if each usual dose's length adds over 0.15 atoms a nm², and over a quarter of the usual growth. Growth doesn't count as self-limited where that part passes 45 atoms a nm² (80 for the precursor on a metal, with a co-reactant of Si or B, or with one of Al or Zn where the precursor alone deposits under 0.15) with or after a steep rise, even if it then levels off. Where the hundredfold dose gave under 45, but over 13.5 and over 22.5 times the usual growth, a dose 1,000 times as long was run too, which counts only if its own rise is steep. All those runs start from the clean face, which a longer dose can poison sooner, so a rise can be missed. The amounts are given up to 400 °C, and not for the further runs. All four functionals put every checked deposition from a halide, a carbonyl or RuO4 too far uphill, by about half of its enthalpy's mean size, so a lack of growth, or etching, may be false even where they agree.", "doubt": "MoO2F or MoOF2 leaves as fast as its vapour pressure in the model allows at 450 to 475 and 550 °C in r²SCAN+rVV10. That rate is an upper bound, and the pressure can be several powers of ten off, so any etching, onset or end of growth there is unsure. Near or below the simulated amounts of O*, DFT's layers rebuild the face or react, so their saturation is unsure, and a real face may go on reacting.", "rev-vdW-DF2": {"outcomes": {"50 to 75 °C": "no growth of Mo", "100 °C": "no growth of Mo, with solid MoO2 favoured", "125 to 175 °C": "no growth of Mo, with solid C favoured", "200 to 225 °C": "no growth of Mo", "250 to 425 °C": "no growth of Mo, with solid C favoured", "450 to 500 °C": "self-limited growth, with solid C favoured", "525 to 650 °C": "self-limited growth"}, "°C": [100, 150, 200, 250, 300, 350, 400], "Mo in a cycle": [0.0068, 0, 0, 0, 0, 0, 0.014], "Mo from the precursor alone": [0, 0.013, 0, 0, 0, 0, 0], "still_changing_in_the_last_cycle": "100 °C", "at_400_°C_where_the_cycles_give_no_growth": {"left_on_each_nm2": {"C2*": 5.5, "O*": 2.5, "C*": 0.78}}}, "r²SCAN+rVV10": {"outcomes": {"50 to 125 °C": "no growth of Mo, with solid MoO2 favoured", "150 to 175 °C": "no growth of Mo, with solid C favoured", "200 to 250 °C": "no growth of Mo, with solid MoO2 favoured", "275 °C": "no growth of Mo", "300 to 525 °C": "no growth of Mo, with solid C favoured", "550 to 650 °C": "self-limited growth"}, "°C": [100, 150, 200, 250, 300, 350, 400], "Mo in a cycle": [0.011, 0, 0, 0, 0, 0, 0], "Mo from the precursor alone": [0, 0, 0.015, 0, 0, 0, 0], "at_400_°C_where_the_cycles_give_no_growth": {"left_on_each_nm2": {"O*": 6.9, "C2*": 3.5, "C*": 0.28}, "most_limiting_step": "CCO* → C2* + O*, in the dose and purge of CO. Its barrier on the bare face is 0.51 eV. Made ten times faster both ways, it raises the growth a few cycles later from 0.0031 to 0.015, the most of 11 tried that pile up no residue. Over the last 20 of 200 more cycles the mean growth is 0.014 with that haste, and 0.002 without."}}, "optB88-vdW": {"outcomes": {"50 to 75 °C": "no growth of Mo, with solid MoO2 favoured", "100 to 175 °C": "no growth of Mo, with solid C favoured", "200 to 250 °C": "no growth of Mo, with solid MoO2 favoured", "275 to 425 °C": "no growth of Mo, with solid C favoured", "450 °C": "self-limited growth, with solid C favoured", "475 to 650 °C": "self-limited growth"}, "°C": [100, 150, 200, 250, 300, 350, 400], "Mo in a cycle": [0.0077, 0, 0, 0, 0, 0, 0.026], "Mo from the precursor alone": [0, 0.007, 0.0098, 0, 0, 0, 0], "at_400_°C_where_the_cycles_give_no_growth": {"left_on_each_nm2": {"O*": 6.6, "C2*": 3.5, "C*": 0.75}}}, "RPBE": {"outcomes": {"50 to 575 °C": "no growth of Mo", "600 to 650 °C": "etching"}, "°C": [100, 150, 200, 250, 300, 350, 400], "Mo in a cycle": [0, 0, 0, 0, 0.0093, 0.022, 0.055], "Mo from the precursor alone": [0.0082, 0, 0, 0, 0, 0, 0], "still_changing_in_the_last_cycle": "50 °C", "at_400_°C_where_the_cycles_give_no_growth": {"left_on_each_nm2": {"O*": 12, "C2*": 0.16, "C*": 0.15}, "most_limiting_step": "CO* + O* → CO2*, in the dose and purge of CO. Its barrier on the bare face is 1.77 eV. Made ten times faster both ways, it raises the growth a few cycles later from 0.055 to 0.51, the most of 8 tried that pile up no residue. Over the last 20 of 200 more cycles the mean growth is 0.36 with that haste, and 0.055 without."}}, "rev-vdW-DF2, if every adsorbate crowds every other": {"50 to 75 °C": "no growth of Mo", "100 °C": "no growth of Mo, with solid MoO2 favoured", "125 to 175 °C": "no growth of Mo, with solid C favoured", "200 to 225 °C": "no growth of Mo", "250 to 425 °C": "no growth of Mo, with solid C favoured", "450 to 500 °C": "self-limited growth, with solid C favoured", "525 to 650 °C": "self-limited growth"}, "rev-vdW-DF2, if a metal atom can join or leave the film with one halogen, as at a kink": {"50 to 200 °C": "no growth of Mo, with solid MoO2 favoured", "225 °C": "no growth of Mo", "250 to 425 °C": "no growth of Mo, with solid C favoured", "450 to 500 °C": "self-limited growth, with solid C favoured", "525 to 650 °C": "self-limited growth"}}, "one_simulated_cycle": {"about": "Cycle 100 of rev-vdW-DF2's simulation at 450 °C, on each nm². Only the largest amounts are given.", "doses": [{"dose": "MoO2F2", "gases_given_off_less_taken_up": {"MoO2F2(g)": -0.61, "CO(g)": 0.41, "MoOF3(g)": 0.33, "MoOF4(g)": 0.052, "MoOF2(g)": 0.017}, "left_after_its_purge": {"O*": 7.0, "C2*": 3.0, "C*": 0.95}}, {"dose": "CO", "gases_given_off_less_taken_up": {"CO(g)": -1.2, "CO2(g)": 0.83}, "left_after_its_purge": {"O*": 6.6, "C2*": 3.2, "C*": 0.96}}]}, "simulated_window_up_to_400_°C": {"rev-vdW-DF2": "none", "r²SCAN+rVV10": "none", "optB88-vdW": "none", "RPBE": "none", "agreement": "No functional has one.", "rev-vdW-DF2, if every adsorbate crowds every other": "none", "rev-vdW-DF2, if a metal atom can join or leave the film with one halogen, as at a kink": "none"}}